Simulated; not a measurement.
{"formula": "Mg2MnWO6", "space_group": "R3", "property": "electric field gradients and quadrupole couplings", "method": {"name": "r²SCAN+U (U = 1.7 eV on Mn and 3 eV on W)", "program": "dft", "known_error": "In our tests on 74 crystals, none a known magnet or with a U, 83 quadrupole couplings lay typically 10% from the measured ones, but small ones can be far off, and in four salts with nearly degenerate d orbitals Fe's Mössbauer splittings were mostly 1.6 to 3 times too large."}, "notes": ["The gradients are for atoms at rest. Vzz is the tensor's principal value of largest size. A coupling is the size of eQVzz/h, for the isotope's tabulated quadrupole moment Q (Stone, IAEA, INDC(NDS)-0833, 2021). A site's number counts its element's sites in the structure's order.", "Spin–orbit coupling is left out, which can move the gradients at and beside W. In our tests it moved some heavy elements' by next to nothing, and Bi's in Bi₂Se₃ by over half.", "We haven't compared a gradient at W with measurement, so the known error doesn't cover it.", "The gradients are those of the magnetic state, whose order, uneven filling of the orbitals or slight distortion can give a site a gradient or an asymmetry that the structure's symmetry forbids. Where it makes a site's atoms differ, the largest is given. An NQR line leaves out the hyperfine field of that order, which would split it.", "The remaining notes are on the crystal's structure and ground state.", "In our tests on oxides of divalent Mn or Ni, the gap in r²SCAN with a U was mostly too narrow, by up to 1.8 eV.", "With spin–orbit coupling a gap in r²SCAN+U is usually too narrow, so it needn't be nearer the real one than the gap without.", "r²SCAN+U can choose the wrong magnetic order, or give one to a crystal that really has none."], "caution": "Some of these results are doubtful; see the notes after them.", "values": {"sites": {"Mg1": {"Vzz_1e21_V_per_m2": 1.06, "asymmetry": 0.0, "isotope": "25Mg", "quadrupole_coupling_size_MHz": 5.1, "highest_NQR_line_MHz": 1.53}, "Mg2": {"Vzz_1e21_V_per_m2": 0.167, "asymmetry": 0.0, "isotope": "25Mg", "quadrupole_coupling_size_MHz": 0.803, "highest_NQR_line_MHz": 0.241}, "Mn": {"Vzz_1e21_V_per_m2": 3.6, "asymmetry": 0.0, "Vzz_axis": "along c", "isotope": "55Mn", "quadrupole_coupling_size_MHz": 28.8, "highest_NQR_line_MHz": 8.63}, "W": {"Vzz_1e21_V_per_m2": 7.44, "asymmetry": 0.0}, "O1": {"Vzz_1e21_V_per_m2": -2.23, "asymmetry": 0.88, "isotope": "17O", "quadrupole_coupling_size_MHz": 1.38, "highest_NQR_line_MHz": 0.373}, "O2": {"Vzz_1e21_V_per_m2": 4.09, "asymmetry": 0.24, "isotope": "17O", "quadrupole_coupling_size_MHz": 2.53, "highest_NQR_line_MHz": 0.751}}}, "structure": {"cell": {"a": 5.182, "c": 14.025}, "sites": [["Mg", "3a", 0, 0, 0], ["Mg", "3a", 0, 0, 0.4999], ["Mn", "3a", 0, 0, 0.2167], ["W", "3a", 0, 0, 0.7035], ["O", "9b", 0.0035, 0.6424, 0.4338], ["O", "9b", 0.0077, 0.291, 0.6093]], "relaxed_in": "r²SCAN+U (U = 1.7 eV on Mn and 3 eV on W)", "starting_structure": "a calculated one from the Materials Project"}, "ground_state": {"method": "r²SCAN+U", "program": "dft", "energy_above_hull_meV_per_atom": 17, "magnetic_order": "antiferromagnetic"}, "notes_on_the_results": {"notes": ["By Löwdin's projections, Mn's d orbitals hold 5.22 electrons, and dxy + dx²−y² − (dxz + dyz)/2 − dz² is +0.01, with z along the axis of Vzz. These counts move charge from anions to cations, so they compare only between sites with like neighbours, and to about 0.03 electron. A positive imbalance makes Vzz more positive, but uneven p orbitals, which aren't counted, often outweigh it.", "Where the asymmetry is near 1, Vzz's sign and axis say little."]}, "run_times": {"this_property": ["r²SCAN+U single point with electric field gradients (20 atoms, 196 k-points, spin-polarised): 19 s on 16 vCPUs (AMD EPYC).", "r²SCAN+U single point (20 atoms, 196 k-points, spin-polarised): 24 s on 16 vCPUs (AMD EPYC).", "Together these used 11 vCPU-minutes."]}}